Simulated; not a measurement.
{"formula": "BaMg2Au2Ga2", "space_group": "R-3m", "property": "optical response and colour of a metal", "method": {"name": "r²SCAN", "program": "dft", "known_error": "In our tests on 21 metals, its reflectance near 633 nm missed the measured one by 4 percentage points in the median, but by 19 to 28 in copper, TiN and AuAl₂, and in an earlier test by 38 in VN."}, "notes": ["The spectrum is that of independent particles, without local fields or spin–orbit coupling. The free electrons' damping isn't calculated, but taken as 0.1 eV. The transitions between bands are smeared by 0.1 eV, and their lifetimes, which would smooth peaks and dips, are left out.", "A reflectance is a flat surface's at normal incidence, and the colour is that of its mirror reflection in daylight. They and ε are means over polarisations. The film is free-standing and has that mean ε, and the sunlight is AM1.5G. The sphere is far smaller than the wavelength, and a value for a range is a mean over photon energy. The dip is the lowest clear local minimum from 390 to 750 nm, and its place is only rough.", "r²SCAN puts the filled d bands of Au too high, so any transitions from them begin too low, in a true metal by some tenths of an eV.", "The lowest plasmon is taken as the first energy at which ε₁ rises through zero with an ε₂ under 2, or under 5 if that zero is sharp. The strongest peak of energy loss can lie far higher. Over 8 eV ε₁ often grazes zero, so the plasmon can be many eV wide, and another zero could have counted. Its energy hasn't been tested against measurement."], "values": {"unscreened_plasma_energy_of_free_electrons_eV": 4.78, "least_unscreened_plasma_energy_over_polarisations_eV": 2.35, "polarisation_of_plasmon_and_onset": "across c", "lowest_plasmon_eV": 10.06, "interband_onset_eV": null, "reflectance_percent": {"450 nm": 43, "550 nm": 48, "633 nm": 55, "650 nm": 55}, "permittivity_at_633_nm": {"ε1": -4.4, "ε2": 12}, "dip_in_reflectance": {"wavelength_nm": 460, "reflectance_percent": 43}, "interband_ε2": {"0.5 eV": 55, "0.75 eV": 34, "1 eV": 22, "1.25 eV": 18, "1.5 eV": 12, "2 eV": 12, "3 eV": 9.3, "5 eV": 5.9}, "plasmonic_quality_−ε1/ε2_at_633_nm": 0.36, "colour_CIELAB": {"L*": 76, "a*": 3, "b*": 6, "C*": 7}, "sunlight_absorbed_by_an_opaque_piece_percent": 40, "daylight_through_a_10_nm_film_percent": 38, "width_of_hyperbolic_range_eV": 0.0, "absorption_of_a_small_sphere_in_water_um2_per_um3": {"400 to 700 nm": 23, "700 to 1350 nm": 6.9}, "mean_interband_ε2_from_800_to_2500_nm": 25}, "structure": {"cell": {"a": 4.491, "c": 27.927}, "sites": [["Ba", "3a", 0, 0, 0], ["Mg", "6c", 0, 0, 0.1357], ["Au", "6c", 0, 0, 0.2362], ["Ga", "6c", 0, 0, 0.4196]], "relaxed_in": "r²SCAN", "starting_structure": "a calculated one from the Alexandria database"}, "ground_state": {"method": "r²SCAN", "program": "dft", "energy_above_hull_meV_per_atom": 29, "magnetic_order": "none"}, "notes_on_the_results": {"notes": ["The free electrons' plasma energy is 4.78 eV (5.6 across c and 2.3 along c). The plasmon is given for light polarised across c, where the crystal conducts best. With the transitions between bands, the lowest plasmon lies at 10.06 eV, where that polarisation's ε₁ rises through zero and ε₂, with the free electrons' part, is 1.2.", "For light polarised across c, the ε₂ of the transitions between bands is already over 1 at 0.3 eV, the lowest energy that is looked at, so no onset is given. A clear window, in which it stays under 1 just above the plasmon, is looked for only where the plasmon lies under 5 eV.", "At 633 nm, by axis, ε is −6.2 + 12i across c and −0.89 + 13i along c. Depending on the polarisation, it reflects 58% across c and 48% along c, a contrast of 10 points.", "The absorption of a small sphere of it in water has no strong, clear peak between 0.5 and 5 eV, but rises to 90 μm² per μm³ by 5 eV. The sphere's plasmon needs ε₁ near −3.5 and a small ε₂.", "From 2.29 eV to 4.27 eV, ε₁ is negative for one polarisation and positive for another, and that is the widest of several such stretches. But to count as hyperbolic it has to be larger in size than ε₂ in both, and no such range is 0.05 eV wide. Within that stretch it comes nearest at 3.91 eV, where ε is −3.1 + 6.8i across c and 3.4 + 7.3i along c."]}, "run_times": {"this_property": ["r²SCAN single point with independent-particle optics (7 atoms, 400 k-points, 100 bands, k·p interpolation between the k-points): 63 s on 4 vCPUs (AMD EPYC)."]}}